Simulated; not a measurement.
{"title": "Selective deposition: MoO₂Cl₂ [dichlorodioxomolybdenum] on a layer of the inhibitor iPrOH [isopropanol] on bare Mo(110)", "layer": {"each_molecule_binds_by": "iPrOH → C₃H₇O* + ½ H₂", "molecules_in_the_full_cell": 6, "molecules_per_nm2": 3.9, "note": "The layer is taken as given here, whether or not it would form and last at a process's temperature."}, "notation": "A star marks what is bound to the surface, and an inhibitor's group is written as its formula in square brackets.", "series": [{"series": "Selective deposition: MoO₂Cl₂ [dichlorodioxomolybdenum] on a layer of iPrOH [isopropanol] on each surface", "what_changes": "the surface"}, {"series": "Selective deposition: each precursor on a layer of iPrOH [isopropanol] on bare Mo(110)", "what_changes": "the precursor"}, {"series": "Selective deposition: MoO₂Cl₂ [dichlorodioxomolybdenum] on a layer of each inhibitor on bare Mo(110)", "what_changes": "the inhibitor"}], "method": {"slab": "The slab was cut from the bulk crystal, with 4 atomic layers. The lowest 2 are held at the bulk's places. Its pattern was then repeated in a wider cell. Learned potentials proposed the layer's packing. For this record DFT relaxed all but the 44 held atoms of the slab's 154 (Mo₈₈C₁₈H₄₂O₆), in a periodic cell of 12.96 by 13.34 Å at 117° (1.54 nm²) that is 27.5 Å high. Those atoms and that height are the full layer's.", "dft": "Plane-wave PAW DFT, with a cutoff of 540 eV (around which the plane waves fade out), a 2×2 mesh of k-points shifted from Γ by 0.5 and 0.5 of a step, Gaussian smearing of 0.2 eV and a dipole correction. Each gas is one molecule in a box, at the same cutoff. Structures were converged on r²SCAN+rVV10's own forces, to 0.05 eV/Å, or at worst 0.1, unless a doubt says otherwise, by our optimiser, in which a learned potential only chooses the next point. Each energy is then a single point with a search for lower electronic states, magnetic ones included. The values in optB88-vdW and rev-vdW-DF2 are such single points on r²SCAN+rVV10's structures, and not those methods' own minima or saddles.", "search": "The structures were proposed by the potential PET-MAD (PET-MAD-S 1.6, learned from r²SCAN without spin), with D3(BJ) added. For binding, the whole precursor was dropped on the layer from up to 32 starts, and the lowest were briefly annealed with the layer. A reaction's own start counts as bound too, unless the potential's way in to it has a hump that would hinder it. A lower start behind such a hump is noted, or listed as a reaction if it binds by over 1.8 eV. Each search's energies count from the lowest, in DFT, of a few forms of the layer alone, among them any lower one that it had itself made. These reactions were searched, unless a note says otherwise: the sort that is fastest on the clean face and up to two others, at the roomiest places that the layer leaves, and the likeliest of a few sorts of attack on the inhibitor. For each, the precursor was lowered into the layer from up to 32 starts, held with its bonds half made, and annealed. The lowest structures were climbed to saddles, or scanned along those bonds. Where the top was low, the precursor was also drawn back out by stages, to look for a higher point on its way in. DFT then converged the best path's top and its products, but didn't follow the path between them. A saddle has a negative curvature in DFT along the reacting bonds, and may have soft unstable motions besides. Where none was reached, the top is a structure that springs held, without the springs' energy, which can lie above or below the true saddle. Where the way in has a top too, the values are for the one whose free energy at 500 K is estimated to be higher, and each rate takes whichever is higher by its own method and temperature. A second learned potential also annealed some of the best structures, and its structure is used where DFT found that clearly lower. A lower pose or path, or another reaction altogether, may exist.", "states": "All of these are r²SCAN+rVV10's, unless a key names another method. An atom's number is its place in the cell, and a bonded neighbour is any atom within about 1.3 times the sum of the covalent radii, which at a saddle can be a mere contact. Energies count from the surface before the step, with any arriving gas far away. The dipole is the whole cell's, and is positive where its positive end is on top. The room above a site is the mean distance to the inhibitors' nearest heavy atom from points 1.5, 3 and 4.5 Å above it, each counted up to 6 Å. Positions are those of the precursor and the atoms that hold it, with the vacuum along +z.", "rates": "Rates are by transition-state theory, from each named method's energies on r²SCAN+rVV10's structures, with a value for each temperature. The spread is the range of the methods' logarithms. rev-vdW-DF2 and optB88-vdW are close kin, so their agreement shows little. Gases are ideal, with their translation, rigid rotation, symmetry number and spin. Vibrations from the clean face are r²SCAN+rVV10's harmonic ones for the same sort of state without the inhibitor, so they leave out any entropy that crowding takes. Estimated vibrations come from a rule of ours, which turns a gas's rigid motions into soft vibrations and is fitted to calculated ones, so their prefactors are only typical ones. On 919 calculated states, most of them outside that fit, it misses the free energy's thermal part by 12% on average (about 13-fold in a rate at 280 °C), and by far more with bulky ligands, so it's shifted to match a like calculated state where there is one. Every site is taken to cover 0.2 nm², to match the calculated one, to ignore its neighbours and to trap each molecule that strikes it while it's empty. Desorption follows from that by detailed balance. “At once” marks a constant over kT/h, about 10¹³ s⁻¹, where this theory fails and no spread is given. A reaction's rate is how fast an unreacted site is converted for good, if that were its only reaction. A product can fall back until its by-product leaves, or until a further step uses it up, which is assumed to take a second. Only the time that a site spends unreacted is counted, so a rate can exceed that step's. A reaction with no barrier, whose product lies below the bound molecule, is taken straight from the gas, with no wait as that molecule, so its rate is an upper limit. The rate includes the wait for a molecule, so it can't exceed the collisions, and methods that all reach that limit may still differ on the barrier. Tunnelling, other conformers and a weakly bound molecule's free gliding are left out, so the spread isn't the whole error. These are single steps on an ideal face, and not rates of growth."}, "known_errors": ["This method's transition states missed our check against measurements: r²SCAN+rVV10 put 18 of 19, mostly of small molecules on silicon and metals, lower against the gas than experiments do, and was off by 0.38 eV on average (76% of their mean size, or 3.7 decades in a rate at 250 °C), and rev-vdW-DF2 by 0.30 eV (59%). A second check judged r²SCAN+rVV10's mean errors by pass marks that we fixed beforehand. Its measurements are mostly of small molecules, and its desorptions mostly of weakly bound ones, near 200 K. The 55 free-energy barriers to desorption from metals were 22% off, mostly too high, which passes, but is no better than guessing one value for all (rev-vdW-DF2 was 30% off, mostly too low, and misses). Without Au and Ag r²SCAN+rVV10's error is 32%, which would miss. The 31 on bare oxides and graphite were 18% off, which passes (rev-vdW-DF2 was 29% off, and misses). The 20 prefactors of desorption were 1.5 decades off, mostly too high, which only just passes, but is no better than guessing one value for all. The 16 free-energy barriers to a first reaction on metals were 26% off, mostly too low, which misses (rev-vdW-DF2 was 26% off, mostly too low, and misses). The 14 free-energy barriers to a layer's decomposition on metals were 51% off, mostly too high, which misses, and is no better than guessing one value for all (rev-vdW-DF2 was 50% off, and misses). The worst was four times too high, in a perfect layer that left its fragments no free site, and 3 more layers gave no value. The 10 chances that a precursor reacts at a collision were 4.2 decades off, too high in 8, which misses, and is no better than guessing one value for all (rev-vdW-DF2 was 4.0 decades off, too high in 8, and misses). About half of those references are our estimates from the dose that saturates a face, whereas the calculation is for its best site. The 12 chances that H₂ or CH₄ reacts at a collision with a metal were 1.6 decades off, too high in 12, which passes (rev-vdW-DF2 was 1.0 decades off, too high in 10, and passes). The 43 full layers' densities were 27% off, which misses. On metals the outcome was right for 42 of 43 molecules that react on heating, and 18 of 27 that leave whole, which misses. Another 5 of its slowest cases hadn't ended. No rate was checked for a precursor of Mo, Ru or Hf, on a native oxide, or for any precursor on a layer.", "The layer is one packing in a small periodic cell, on an ideal slab, and a missing molecule repeats in every cell. A real layer has a range of gaps, and boundaries and dirt, and can spread aside to make room. A co-reactant can also change it, as by hydrolysing a silane's remaining ligands. So these numbers don't say whether a real film grows. No barrier in a layer has been checked against a measurement.", "Forty cases on layers were searched again, from another seed and with twice the effort. In r²SCAN+rVV10, 76 bound states moved by 0.06 eV on average (5% of the binding), and three were lower by 0.2 to 0.9 eV. 126 reactions' tops moved by 0.15 eV (13% of their mean distance from the gas's level): 12 were lower by 0.2 to 1.3 eV, and 14 higher by 0.2 to 1.0. So the fastest rate at 250 °C moved over a hundredfold on 17 of 75 faces. Both searches share their potentials and their rules for sites, and can miss the same path.", "Outside the rates, energies are electronic ones, extrapolated to no smearing, with no zero-point, thermal or entropy terms and no spin–orbit coupling. They hold for this slab and coverage, and the slab's size wasn't varied for this case.", "These are calculated steps on ideal slabs, and no forecast of whether or where a film grows, even where the methods agree. A rule that we built on such steps called 22 of 50 published cases of selective deposition rightly (44%), where always saying “no selectivity” gets 25."], "on_the_full_layer": {"the_layer_alone": {"room_above_the_roomiest_site_Å": 2.3, "work_function_eV": 2.6, "dipole_e_Å": 1.92}, "binding": {"value": {"quantity": "adsorption energy of the whole precursor, which is negative where it binds", "eV": {"r²SCAN+rVV10": -1.15, "optB88-vdW": -1.06, "rev-vdW-DF2": -0.83}, "agreement": "The slab's 3 methods with dispersion agree on the sign, and span 0.32 eV, or 28% of r²SCAN+rVV10's value."}, "held_by": "bonding of its Cl to the face's Mo", "shortest_distances_Å": {"its Cl to the face's Mo": 2.76}, "height_of_its_Mo_above_the_undisturbed_layer's_highest_heavy_atom_Å": 1.4, "bader_charge_of_the_bound_molecule_e": -0.89}, "reactions": [{"sort": "scission of its Mo–Cl bond", "equation": "MoO₂Cl₂ → MoO₂Cl* + Cl*", "outcome": "The learned potential found no barrier to the change of bonds, and DFT didn't test that.", "doubts": ["Some of these results are doubtful; see the notes after them."], "values": [{"quantity": "reaction energy with all the products on the surface, from the layer and the gas apart", "eV": {"r²SCAN+rVV10": -4.48, "optB88-vdW": -3.85, "rev-vdW-DF2": -3.84}, "agreement": "The slab's 3 methods with dispersion agree on the sign, and span 0.64 eV, or 14% of r²SCAN+rVV10's value."}], "states": [{"state": "the products on the surface", "energy_eV": -4.48, "lengths_Å": {"Mo155–Cl159": 3.6, "Mo155–Mo75": 3.15, "Cl159–Mo84": 2.49}, "height_of_its_Mo_above_the_undisturbed_layer's_highest_heavy_atom_Å": -1.7, "bonded_neighbours_Å": {"Mo75": "Cl159 2.55, 11 Mo at 2.59 to 3.27", "Mo84": "O147 2.27, O136 2.38, Cl159 2.49, 10 Mo at 2.71 to 3.23", "Mo155": "O157 1.94, O156 2.04, Cl158 2.39, Mo76 2.57, Mo80 2.62, Mo81 2.65, Mo75 3.15", "Cl159": "Mo71 2.49, Mo84 2.49, Mo75 2.55"}, "bader_charges_e": {"Mo75": 0.22, "Mo84": 0.48, "Mo155": 1.06, "Cl159": -0.64}, "work_function_eV": 3.26, "dipole_e_Å": 1.35}], "positions_Å": {"the products on the surface": "Mo71 7.96 1.53 12.57; Mo75 5.66 3.58 12.76; Mo76 5.35 1.02 12.53; Mo77 4.89 -1.54 12.82; Mo80 3.08 3.27 12.64; Mo81 2.53 0.53 12.60; Mo84 8.38 4.31 12.83; Mo85 0.35 2.58 12.61; Mo155 3.91 1.68 14.55; O156 2.00 2.12 13.99; O157 4.97 0.07 14.28; Cl158 3.96 1.89 16.93; Cl159 7.31 2.88 14.57"}, "notes_on_the_results": {"doubts": ["The search moved inhibitors by up to 2.7 Å across the face, and the energies include that. No barrier to those moves was calculated, so the layer may block more than this shows."]}}], "not_searched": ["No further reaction was searched, since in the learned potential the precursor reacts freely with the face itself."], "rates": {"celsius": [250, 400, 550], "gas_pressure_Pa": 10, "log10_collisions_with_a_site_per_second": [4.2, 4.2, 4.1], "the_whole_molecule": {"vibrations": "estimated", "entropy_of_adsorption_J_per_mol_K_at_400_C_and_1_bar": -196, "desorption": {"log10_prefactor_per_second_at_400_C": 18.2, "arrhenius_activation_energy_eV_at_400_C": {"r²SCAN+rVV10": 1.04, "rev-vdW-DF2": 0.71, "optB88-vdW": 0.95}, "log10_rate_constant_per_second": {"r²SCAN+rVV10": [8.1, 10.4, 11.8], "rev-vdW-DF2": [11.3, 12.8, "at once"], "optB88-vdW": [9.0, 11.1, 12.4], "spread": [3.2, 2.4, null]}}, "log10_share_of_sites_taken_if_it_did_not_react": {"r²SCAN+rVV10": [-3.9, -6.2, -7.7], "rev-vdW-DF2": [-7.1, -8.7, -9.7], "optB88-vdW": [-4.8, -6.9, -8.2], "spread": [3.2, 2.5, 2.0]}}, "reactions": [{"equation": "MoO₂Cl₂ → MoO₂Cl* + Cl*", "note": "No barrier was found on the path to its product, so its rate is an upper limit.", "vibrations": "from the clean face and estimated", "log10_chance_that_a_colliding_molecule_reacts_before_it_leaves": {"r²SCAN+rVV10": [0.0, 0.0, 0.0], "rev-vdW-DF2": [0.0, 0.0, 0.0], "optB88-vdW": [0.0, 0.0, 0.0], "spread": [0.0, 0.0, 0.0]}, "log10_rate_per_site_per_second": {"r²SCAN+rVV10": [4.2, 4.2, 4.1], "rev-vdW-DF2": [4.2, 4.2, 4.1], "optB88-vdW": [4.2, 4.2, 4.1], "spread": [0.0, 0.0, 0.0]}}]}}, "on_the_layer_with_one_molecule_missing": {"the_layer_alone": {"room_above_the_roomiest_site_Å": 3.5, "work_function_eV": 2.81, "dipole_e_Å": 1.75}, "binding": {"doubts": ["Some of these results are doubtful; see the notes after them."], "value": {"quantity": "adsorption energy of the whole precursor, which is negative where it binds", "eV": {"r²SCAN+rVV10": -4.54, "optB88-vdW": -4.09, "rev-vdW-DF2": -4.03}, "agreement": "The slab's 3 methods with dispersion agree on the sign, and span 0.51 eV, or 11% of r²SCAN+rVV10's value."}, "held_by": "bonding of its Mo to the face's Mo, bonding of its O to the face's Mo and bonding of its Cl to the face's Mo", "shortest_distances_Å": {"its O to the face's Mo": 2.12, "its Mo to the face's Mo": 2.63}, "height_of_its_Mo_above_the_undisturbed_layer's_highest_heavy_atom_Å": -1.4, "bader_charge_of_the_bound_molecule_e": -2.0, "notes_on_the_results": {"doubts": ["The search moved inhibitors by up to 1.7 Å across the face, and the energies include that. No barrier to those moves was calculated, so the layer may block more than this shows."]}}, "reactions": [{"sort": "scission of its Mo–Cl bond", "equation": "MoO₂Cl₂ → MoO₂Cl* + Cl*", "outcome": "No barrier to the change of bonds was calculated, since in the learned potential this path's top lay over 0.4 eV under the gas, and the precursor didn't stay whole at its start.", "values": [{"quantity": "reaction energy with all the products on the surface, from the layer and the gas apart", "eV": {"r²SCAN+rVV10": -5.23, "optB88-vdW": -4.65, "rev-vdW-DF2": -4.6}, "agreement": "The slab's 3 methods with dispersion agree on the sign, and span 0.63 eV, or 12% of r²SCAN+rVV10's value."}], "states": [{"state": "the products on the surface", "energy_eV": -5.23, "lengths_Å": {"Mo144–Cl147": 3.42, "Cl147–Mo71": 2.64}, "height_of_its_Mo_above_the_undisturbed_layer's_highest_heavy_atom_Å": -1.6, "bonded_neighbours_Å": {"Mo71": "O146 2.14, Cl147 2.64, 11 Mo at 2.71 to 3.17", "Mo144": "O146 2.06, O145 2.08, Cl148 2.35, Mo88 2.50, Mo84 2.57, Mo71 2.87, Mo79 2.92", "Cl147": "Mo76 2.60, Mo71 2.64, Mo75 2.66"}, "bader_charges_e": {"Mo71": 0.44, "Mo144": 1.0, "Cl147": -0.67}, "work_function_eV": 3.23, "dipole_e_Å": 1.38}], "positions_Å": {"the products on the surface": "Mo68 10.18 -0.55 12.72; Mo71 8.01 1.64 12.75; Mo75 5.75 3.68 12.58; Mo76 5.35 1.09 12.68; Mo79 11.11 4.84 12.72; Mo84 8.43 4.32 12.73; Mo85 13.28 2.62 12.67; Mo88 10.69 2.10 12.49; Mo144 9.71 3.07 14.58; O145 11.70 3.23 13.98; O146 9.63 1.08 14.04; Cl147 6.39 2.27 14.74; Cl148 10.06 3.89 16.76"}}, {"sort": "the reaction of a pose as DFT relaxed it", "equation": "MoO₂Cl₂ → its products* (Mo–Cl parted and Mo–O parted)", "outcome": "A pose that the learned potential had reached from the gas, with springs keeping the precursor whole, reacted as DFT relaxed it. No barrier before that pose was searched for.", "values": [{"quantity": "reaction energy with all the products on the surface, from the layer and the gas apart", "eV": {"r²SCAN+rVV10": -5.92, "optB88-vdW": -5.33, "rev-vdW-DF2": -5.3}, "agreement": "The slab's 3 methods with dispersion agree on the sign, and span 0.62 eV, or 10% of r²SCAN+rVV10's value."}], "states": [{"state": "the products on the surface", "energy_eV": -5.92, "height_of_its_Mo_above_the_undisturbed_layer's_highest_heavy_atom_Å": -1.8, "bonded_neighbours_Å": {"Mo144": "O146 2.20, O145 2.22, Cl147 2.38, Mo88 2.44, Mo84 2.45, Mo71 2.71, Mo79 2.82"}, "bader_charges_e": {"Mo144": 0.81}, "work_function_eV": 3.4, "dipole_e_Å": 1.23}]}], "not_searched": ["No further reaction was searched, since in the learned potential the precursor reacts freely with the face itself."], "note_on_the_rates": "The bound precursor hardly leaves at these temperatures, so its metal is taken up however slowly it then reacts.", "rates": {"celsius": [250, 400, 550], "gas_pressure_Pa": 10, "log10_collisions_with_a_site_per_second": [4.2, 4.2, 4.1], "the_whole_molecule": {"vibrations": "estimated", "entropy_of_adsorption_J_per_mol_K_at_400_C_and_1_bar": -196, "desorption": {"log10_prefactor_per_second_at_400_C": 18.2, "arrhenius_activation_energy_eV_at_400_C": {"r²SCAN+rVV10": 4.42, "rev-vdW-DF2": 3.91, "optB88-vdW": 3.98}, "log10_rate_constant_per_second": {"r²SCAN+rVV10": [-24.5, -14.9, -8.9], "rev-vdW-DF2": [-19.6, -11.1, -5.8], "optB88-vdW": [-20.2, -11.6, -6.2], "spread": [4.9, 3.8, 3.1]}}, "log10_share_of_sites_taken_if_it_did_not_react": {"r²SCAN+rVV10": [0.0, 0.0, 0.0], "rev-vdW-DF2": [0.0, 0.0, 0.0], "optB88-vdW": [0.0, 0.0, 0.0], "spread": [0.0, 0.0, 0.0]}}, "reactions": [{"equation": "MoO₂Cl₂ → MoO₂Cl* + Cl*", "note": "No barrier was found on the path to its product, so its rate is an upper limit.", "vibrations": "from the clean face and estimated", "log10_chance_that_a_colliding_molecule_reacts_before_it_leaves": {"r²SCAN+rVV10": [0.0, 0.0, 0.0], "rev-vdW-DF2": [0.0, 0.0, 0.0], "optB88-vdW": [0.0, 0.0, 0.0], "spread": [0.0, 0.0, 0.0]}, "log10_rate_per_site_per_second_if_it_were_the_only_reaction": {"r²SCAN+rVV10": [4.2, 4.2, 4.1], "rev-vdW-DF2": [4.2, 4.2, 4.1], "optB88-vdW": [4.2, 4.2, 4.1], "spread": [0.0, 0.0, 0.0]}}, {"equation": "MoO₂Cl₂ → its products* (Mo–Cl parted and Mo–O parted)", "note": "No barrier was found on the path to its product, so its rate is an upper limit.", "vibrations": "estimated", "log10_chance_that_a_colliding_molecule_reacts_before_it_leaves": {"r²SCAN+rVV10": [0.0, 0.0, 0.0], "rev-vdW-DF2": [0.0, 0.0, 0.0], "optB88-vdW": [0.0, 0.0, 0.0], "spread": [0.0, 0.0, 0.0]}, "log10_rate_per_site_per_second_if_it_were_the_only_reaction": {"r²SCAN+rVV10": [4.2, 4.2, 4.1], "rev-vdW-DF2": [4.2, 4.2, 4.1], "optB88-vdW": [4.2, 4.2, 4.1], "spread": [0.0, 0.0, 0.0]}}]}}, "run_times": ["annealing of the layer with the learned potential PET-MAD and D3(BJ), 2 runs (143 to 154 atoms): 364 to 398 s each on 16 vCPUs (AMD EPYC).", "search for the precursor's poses on the layer with the learned potential PET-MAD and D3(BJ), 2 runs (148 to 159 atoms): 659 to 938 s each on 16 vCPUs (AMD EPYC, Intel Xeon).", "search for the precursor's reaction in the layer with the learned potential PET-MAD and D3(BJ), 2 runs (148 to 159 atoms): 2,272 to 3,233 s each on 16 vCPUs (AMD EPYC, Intel Xeon).", "r²SCAN+rVV10 relaxation of a molecule in the DFT code, with the learned potential PET-MAD choosing the steps (5 atoms): 22 s on 8 vCPUs (AMD EPYC).", "r²SCAN+rVV10 single point of a molecule in the DFT code, with a search for lower electronic states (5 atoms): 33 s on 8 vCPUs (AMD EPYC).", "r²SCAN+rVV10 relaxation, with the learned potential PET-MAD choosing the steps, 12 runs (143 to 159 atoms): 90 to 901 s each on 16 vCPUs (AMD EPYC, Intel Xeon).", "anneals by molecular dynamics, and relaxations with a learned potential, and not DFT, 2 runs (148 to 159 atoms): 104 to 159 s each on one shared H100.", "r²SCAN+rVV10 single point, with a search for lower electronic states, 7 runs (143 to 159 atoms): 861 to 7,430 s each on 16 vCPUs (AMD EPYC, Intel Xeon).", "r²SCAN+rVV10 relaxation, with the learned potential PET-MAD choosing the steps (159 atoms): 620 s on 32 vCPUs (AMD EPYC).", "r²SCAN+rVV10 single point, with a search for lower electronic states (159 atoms): 1,373 s on 32 vCPUs (Intel Xeon).", "rev-vdW-DF2 single point, with a search for lower electronic states, 6 runs (143 to 159 atoms): 452 to 1,857 s each on 16 vCPUs (AMD EPYC, Intel Xeon).", "optB88-vdW single point, with a search for lower electronic states, 6 runs (143 to 159 atoms): 489 to 3,144 s each on 16 vCPUs (AMD EPYC, Intel Xeon).", "rev-vdW-DF2 single point of a molecule in the DFT code, with a search for lower electronic states (5 atoms): 16 s on 8 vCPUs (AMD EPYC).", "optB88-vdW single point of a molecule in the DFT code, with a search for lower electronic states (5 atoms): 15 s on 8 vCPUs (AMD EPYC).", "rev-vdW-DF2 single point, with a search for lower electronic states (159 atoms): 1,084 s on 32 vCPUs (Intel Xeon).", "optB88-vdW single point, with a search for lower electronic states (159 atoms): 1,145 s on 32 vCPUs (Intel Xeon)."]}